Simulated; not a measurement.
{"formula": "Ag3Ge4Te8", "space_group": "C2/m", "property": "relaxed structure and formation energy", "method": {"name": "r²SCAN+rVV10", "program": "dft"}, "notes": ["A learned potential took the relaxation's first steps, and DFT finished it. No distortion of lower symmetry was looked for, except any that an order of spins or orbitals brings, so the crystal may be unstable against one.", "The values with spin–orbit coupling rest on a further run, with no atom moved. All the others leave it out.", "The hull is built from a list of measured and predicted phases of these elements, in the same method. Most of those were relaxed by a learned potential and then loosely by DFT, which in a few left the potential's cell as it was.", "In our tests the cohesive energies of 22 transition metals missed by 0.4 eV per atom on average, and a compound carries its elements' errors in proportion.", "The states at the Fermi level are averaged over about 0.1 eV.", "A label such as Ag1 counts that element's sites, in the structure's order.", "The formation energy is relative to fcc Ag, diamond Ge and trigonal Te.", "Our list of phases has no other structure of this formula, so none was compared."], "values": {"formation_energy_eV_per_atom": -0.01, "energy_above_hull_meV_per_atom": 52, "cohesive_energy_eV_per_atom": 3.06, "band_gap_eV": 0.0, "states_at_fermi_level_per_eV_per_atom": 0.46, "unenhanced_sommerfeld_coefficient_mJ_per_K2_per_mol_of_atoms": 1.09, "density_g_per_cm3": 6.99, "volume_Å3_per_atom": 25.9, "magnetic_order": "none", "formation_energy_with_spin_orbit_eV_per_atom": -0.01, "band_gap_with_spin_orbit_eV": 0.0, "states_at_fermi_level_with_spin_orbit_per_eV_per_atom": 0.47, "dimensions_of_bonding": 3, "is_polar": false, "nearest_neighbours_Å": {"Ge–Te": 2.84, "Ag–Te": 2.88}, "neighbours": {"Ag1 and Ag2": "6 Te at 2.88 to 2.94 Å [AgTe₆ octahedron]", "Ge1, Ge2 and Ge3": "6 Te at 2.84 to 2.91 Å [GeTe₆ octahedron]", "Te1": "3 Ge at 2.89 Å and 3 Ag (2 at 2.89 and 1 at 2.94 Å)", "Te2": "3 Ge (1 at 2.88 and 2 at 2.89 Å) and 2 Ag at 2.89 Å", "Te3": "1 Ag at 2.88 Å and 4 Ge (1 at 2.89 and 3 at 2.91 Å)", "Te4": "2 Ge at 2.84 and 2.88 Å and 3 Ag (1 at 2.90 and 2 at 2.91 Å)"}, "lowest_mixture_of_other_formulas": [{"formula": "GeTe", "space_group": "R-3m", "share_of_atoms": 0.483, "formation_energy_eV_per_atom": -0.069, "structure_is_from": "Alexandria"}, {"formula": "Ag8GeTe6", "space_group": "Pna2_1", "share_of_atoms": 0.375, "formation_energy_eV_per_atom": -0.076, "structure_is_by_analogy": true}, {"formula": "Te", "share_of_atoms": 0.142}], "energy_above_that_mixture_meV_per_atom": 52}, "structure": {"cell": {"a": 11.543, "b": 11.656, "c": 8.096, "beta": 134.5}, "sites": [["Ag", "2a", 0, 0, 0], ["Ag", "4f", 0.25, 0.25, 0.5], ["Ge", "2b", 0, 0.5, 0], ["Ge", "2d", 0, 0.5, 0.5], ["Ge", "4e", 0.25, 0.25, 0], ["Te", "4g", 0, 0.2521, 0], ["Te", "4h", 0, 0.2528, 0.5], ["Te", "4i", 0.2477, 0, -0.004], ["Te", "4i", 0.2548, 0, 0.5019]], "relaxed_in": "r²SCAN+rVV10", "before_relaxation": {"source": "a calculated one from the Alexandria database", "space_group": "C2/m", "cell": {"a": 11.694, "b": 11.744, "c": 8.22, "beta": 134.48}, "sites": [["Ag", "2a", 0, 0, 0], ["Ag", "4f", 0.25, 0.25, 0.5], ["Ge", "2b", 0, 0.5, 0], ["Ge", "2d", 0, 0.5, 0.5], ["Ge", "4e", 0.25, 0.25, 0], ["Te", "4g", 0, 0.2507, 0], ["Te", "4h", 0, 0.2524, 0.5], ["Te", "4i", 0.2493, 0, 0.0001], ["Te", "4i", 0.2557, 0, 0.5022]]}}, "notes_on_the_results": {"notes": ["Through its 6 Te, Ag1 shares edges with 4 Ag and 6 Ge, and corners with 6 Ge. Through its 6 Te, Ag2 shares edges with 2 Ag and 8 Ge, and corners with 6 Ag (Ag–Te–Ag 178 to 179°). Through its 6 Te, Ge1 shares edges with 4 Ag and 6 Ge, and corners with 6 Ag. Through its 6 Te, Ge2 shares edges with 6 Ag and 6 Ge. Through its 6 Te, Ge3 shares edges with 6 Ag and 4 Ge, and corners with 6 Ge (Ge–Te–Ge 179°).", "No lower state came from starting with parallel spins."], "on_the_method": {"known_error": "On compounds with a large volume per atom in our tests, it missed measured formation enthalpies by 0.06 eV per atom and volumes by 1.7% on average. Its competing phases and elements may have used any of our builds. Put on one zero, their energies agreed within 0.13 meV per atom in nine of ten, but about one magnetic run in fifty ended in another state."}}, "run_times": {"relaxation_and_ground_state": ["The learned potential PET-MAD, first guess at the structure, which DFT may not use (15 atoms): 7 s on 4 vCPUs (AMD EPYC).", "r²SCAN+rVV10 single point (15 atoms, 3×3×3 k-mesh, spin-polarised): 34 s on 4 vCPUs (Intel Xeon).", "r²SCAN+rVV10 single point, 4 runs (15 atoms): from 8 s (96 k-points, light settings) to 19 s (6×6×6 k-mesh) on 16 vCPUs (Intel Xeon), summing to 62 s.", "r²SCAN+rVV10 relaxation (15 atoms, 5×5×5 k-mesh, 5 steps): 14 s on 16 vCPUs (Intel Xeon).", "r²SCAN+rVV10 single point with band energies (15 atoms, 5×5×5 k-mesh, bands at 150 k-points): 24 s on 16 vCPUs (Intel Xeon).", "r²SCAN+rVV10 single point with density of states (15 atoms, 48 k-points, 384-point k-mesh for the density of states): 16 s on 16 vCPUs (Intel Xeon).", "r²SCAN+rVV10+SOC single point with density of states (15 atoms, 48 k-points, 384-point k-mesh for the density of states): 63 s on 16 vCPUs (Intel Xeon).", "Together these used 50 vCPU-minutes."]}}